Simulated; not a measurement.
{"formula": "AgBi4F13", "space_group": "I-4", "property": "point defect", "of": {"defect": "O on F's site", "site": ["F", "2c", 0, 0.5, 0.25]}, "method": {"name": "r²SCAN supercell at one k-point, searched from several starting structures in PBEsol, relaxed in VASP, given its energies by single points in our DFT code, corrected for its size, and set against HSE06's band edges", "program": "VASP 6.6.1 for the supercells' structures, with our DFT code for their energies, our DFT code for the band edges and the permittivity, and pydefect 0.10.1 for the correction", "known_error": "Twenty-four acceptors' levels were 0.26 eV from measured ones on average, and mostly too deep, and localised holes were up to 0.8 eV too deep; formation energies were 0.5 eV off for Schottky and Frenkel pairs, nearly all in halides, and a like calculation of neutral oxygen vacancies was 0.8 eV off. All those tests but the oxygen vacancies' had VASP's energies for the supercells, and not our DFT code's. The cells weren't relaxed again in our DFT code, which would usually change the energies only slightly. A capture's relaxation and emission peak are more sensitive to that."}, "notes": ["Only the nearest neighbours are listed, so longer bonds may be left out. In such a compound of Bi, HSE06's gap may be too wide as well as too narrow, and the levels' depths err with it. The edges' error also passes into the formation energies of charged states, and of those with a shallow or localised carrier.", "The remaining notes are on the crystal's structure and ground state.", "r²SCAN puts Cu's and Ag's filled d levels too high, so such a compound's gap is typically 1 to 2 eV too narrow, and can close.", "With spin–orbit coupling a gap in r²SCAN is usually too narrow, so it needn't be nearer the real one than the gap without."], "caution": "Some of these results are doubtful; see the notes after them.", "values": {"host_band_gap_eV": 5.66, "stable_charges": [0, -1], "further_charges_may_be_stable": true, "transition_levels": [{"charges": "0/-1", "above_valence_band_eV": 1.54, "below_conduction_band_eV": 4.12, "kind": "hole localised at the defect"}], "formation_energy_with_fermi_level_at_valence_band_top_eV": {"+1": null, "0": 1.51, "-1": 3.05}, "formation_energy_with_fermi_level_in_mid_gap_eV": 0.22, "growth_for_these_energies": {"favours_the_defect": "most", "chemical_potentials_from_elements_at_0_K_eV": {"O": -1.1, "F": -2.5}, "in_equilibrium_with": ["O₂ gas at 1000 K and 1 bar", "solid BiF₃ from the Materials Project", "solid Ag₂F from the Materials Project"]}, "unpaired_electrons": {"0": 1, "-1": 0}, "capture_of_a_carrier": {"charge_before": 0, "captures": "electron", "zero_phonon_line_eV": 4.12, "relaxation_energy_eV": 1.41, "mean_phonon_energy_meV": 41, "huang_rhys_factor": 34.6, "classical_barrier_to_nonradiative_capture_eV": 1.3, "emission_peak_if_radiative_eV": 2.71, "emission_width_at_300_K_eV": 0.7}}, "structure": {"cell": {"a": 9.093, "c": 6.043}, "sites": [["Ag", "2a", 0, 0, 0], ["Bi", "8g", 0.0618, 0.2976, 0.5095], ["F", "2c", 0, 0.5, 0.25], ["F", "8g", 0.0665, 0.3588, 0.8935], ["F", "8g", 0.0834, 0.8588, 0.6871], ["F", "8g", 0.1204, 0.7704, 0.2765]], "relaxed_in": "r²SCAN", "starting_structure": "a guess, made by putting other elements into another crystal's structure, and relaxing or resizing it with learned potentials"}, "ground_state": {"method": "r²SCAN", "program": "our DFT code", "energy_above_hull_meV_per_atom": 0, "magnetic_order": "none"}, "notes_on_the_results": {"notes": ["Charges from +1 to −1 were calculated, in a supercell of 72 atoms whose images lie 10.9 Å apart. There, at one mean-value k-point, away from Γ, VASP relaxed eleven defect structures with PBEsol, and then, with r²SCAN, the best at each charge that the defect held. A relaxation stops, often at its first step in the second functional, once it is predicted to gain under 4 meV more in the first or 8 meV in the second, and that gain is counted. One that runs out of steps may have up to 50 meV left. The size correction (after Kumagai and Oba) uses a static permittivity of 20 to 36 by axis. Of three sites it is on the one that is lowest at a charge of −1, by 0.30 and 0.33 eV in PBEsol. Its other charges were started only there, and on another site its levels may differ. Of the four sites that F has, only three were calculated.", "Aligned by the mean electrostatic potential, HSE06's valence-band top lies 1.07 eV below r²SCAN's, and its conduction-band bottom 0.41 eV above r²SCAN's, whose gap is 4.19 eV with the supercell's settings. These values leave out spin–orbit coupling, which narrows the ground state's gap by 0.84 eV. Unless it is said below, a deep level stays put while those edges move, so its depth changes by that edge's shift.", "The formation energies and levels are from single points in our DFT code with r²SCAN, at the same k-point, on the structures that VASP relaxed: the perfect cell's and the defect's at charges of +1 and −1, and also as the trapped hole distorts it. The elements' energies are our DFT code's too, as the chemical potentials are. The structures, the spins, the orbitals that decide which states count and the relaxation that follows a capture are VASP's. So are r²SCAN's own gap and band edges above, and the energy by which the perfect crystal traps a carrier, which therefore compares only roughly with the energies here.", "At the level (0/−1) the hole is localised on a single Ag (one with 4 F neighbours). Its energy is taken from the orbital that it empties, in the distorted cell with that orbital filled, since r²SCAN would spread it out, and moves with the valence-band top from r²SCAN to HSE06. It isn't known whether the defect can turn positive, since no starting structure put a second hole into the first one's distortion.", "At a charge of −1, it has 4 Bi at 2.31 Å and 8 F at 2.59 to 2.72 Å, where F had 4 Bi at 2.48 Å and 8 F at 2.58 to 2.70 Å. At a charge of 0 the defect has the localised hole. 82% of its orbital is on one Ag, with 6% on one F nearby. The Ag's 4 bonds to F, of 2.39 to 2.45 Å, change by between −0.29 and +0.08 Å. The Ag moves 0.28 Å relative to those neighbours.", "At a charge of +1 it or the atoms near it can rearrange, but the best such structure that was found didn't come out stable: it has 4 F at 1.49 to 2.63 Å and 3 Bi at 2.50 Å, where F had 4 Bi at 2.48 Å and 8 F at 2.58 to 2.70 Å (of which 1 Bi is now 3.36 Å away and 4 F are now 2.88 to 3.13 Å away), and lies 0.8 Å off the site.", "At a charge of 0 the defect can capture an electron from the conduction-band bottom, which frees 4.12 eV. The atoms then move, by 5.0 amu^½ Å in mass-weighted distance, and give 1.41 eV to phonons, so the emission peaks at 2.71 eV. Of that relaxation, 0.46 eV is the correction for the cell's size, mostly for the ions' polarisation beyond it. The motion and its forces are only those within the cell. By the forces that set off that motion, the phonons' mean energy is 41 meV, and so the Huang–Rhys factor is 35. That makes the band 0.57 eV wide at half its height in the cold, and 0.70 eV at 300 K. The two states' parabolas cross 1.3 eV up, which is the classical barrier to capture without light. Any error in HSE06's gap passes into these energies. Stiff modes rule the phonons' mean energy, so the Huang–Rhys factor is a lower bound. The electron is taken from its band's edge, though by this method it first traps itself in this crystal, by 1.21 eV, which would lower the zero-phonon line by as much. In our tests in GaN, this method's emission peaks were 0.15 to 0.9 eV too low.", "By this method a hole also traps itself in the perfect crystal, by 1.34 eV, so no more than the rest of its depth binds it to the defect.", "F₂ and O₂ are taken as no richer than at 1000 K and 1 bar, and all else is at 0 K. With the Fermi level less than 2.61 eV below the conduction-band bottom its energy is below zero, so it would form until it had pushed the Fermi level back.", "With two or more holes, this defect may have a lower structure than the search found, since the atoms around it can then bond or move in more ways than were tried. So the values that this is likeliest to change aren't given, and the others are for the structures that were found."]}, "run_times": {"this_property": ["Our DFT code, r²SCAN single point, 5 runs: from 11 s (18 atoms, 45 k-points) to 45 s (72 atoms, 1 k-point) on 4 vCPUs, summing to 2.3 min.", "Our DFT code, HSE06 single point with band energies (18 atoms, 3×3×3 k-mesh, bands at 3 k-points): 54 s on 16 vCPUs (AMD EPYC).", "Our DFT code, r²SCAN single point with band energies (18 atoms, 5×5×5 k-mesh, bands at 4 k-points): 29 s on 4 vCPUs (Intel Xeon).", "Our DFT code, r²SCAN DFPT Γ-point phonons, permittivity and Born charges with their ground state (18 atoms, 45 k-points, further k-points of its own for the field's response): 49 s on 16 vCPUs (AMD EPYC).", "pydefect, finite-size charge corrections, 19 runs: 2 to 4 s each on 4 vCPUs, summing to 46 s.", "Our DFT code, r²SCAN single point with band energies (18 atoms, 5×5×5 k-mesh, bands at 14 k-points): 63 s on 4 vCPUs (Intel Xeon).", "Its runs, timed or not, include those on the perfect crystal, and any on an element, but not those behind its hull of competing phases."]}}